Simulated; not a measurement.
{"formula": "VAs3O9", "space_group": "Cc", "property": "magnetic ground state among collinear orders", "method": {"name": "r²SCAN+U (U = 1 eV on V)", "program": "dft", "known_error": "On oxides and halides with a U in our tests, it told rightly whether a magnet has a net moment or is an antiferromagnet in 158 of 184, missed measured ordered moments by 0.3 μB on average, and gave an order to 10 of 11 that really have none. Its competing phases and elements may have used any of our builds. Put on one zero, their energies agreed within 0.13 meV per atom in nine of ten, but about one magnetic run in fifty ended in another state."}, "notes": ["The moments are spins alone, and a site's is that within a sphere whose radius is about 0.4 of its atom's shortest bond.", "In our tests on oxides, the gap in r²SCAN with a U missed measured ones by 0.5 eV on average, and was about as often too wide as too narrow."], "caution": "Some of these results are doubtful; see the notes after them.", "values": {"magnetic_order": "antiferromagnetic", "kind_of_order_is_decided_in_this_method": true, "net_moment_μB_per_formula_unit": 0.0, "site_moments_μB": {"V": [1.53, -1.53]}, "list_of_orders": [{"order": "spins opposed in half of the V–V pairs at 5.48 Å and all at 5.82 Å", "energy_meV_per_magnetic_atom": -0.9}, {"order": "the ground state's order (spins opposed in all of the V–V pairs at 5.48 Å and all at 5.82 Å)", "energy_meV_per_magnetic_atom": -0.7}, {"order": "spins opposed in all of the V–V pairs at 5.48 Å and half at 5.82 Å", "energy_meV_per_magnetic_atom": -0.6}, {"order": "spins opposed in all of the V–V pairs at 5.48 Å and none at 5.82 Å", "energy_meV_per_magnetic_atom": -0.5}, {"order": "parallel spins", "energy_meV_per_magnetic_atom": 0}]}, "structure": {"cell": {"a": 13.674, "b": 6.703, "c": 9.807, "beta": 127.45}, "sites": [["V", "4a", 0, 0.2334, 0], ["As", "4a", 0.1306, 0.4193, 0.8174], ["As", "4a", 0.2605, 0.0446, 0.7709], ["As", "4a", 0.3684, 0.3974, 0.6806], ["O", "4a", 0.0184, 0.3356, 0.8185], ["O", "4a", 0.0993, 0.4659, 0.1458], ["O", "4a", 0.1371, 0.0359, 0.0849], ["O", "4a", 0.2215, 0.4155, 0.4867], ["O", "4a", 0.2352, 0.2272, 0.8732], ["O", "4a", 0.35, 0.1132, 0.4276], ["O", "4a", 0.3558, 0.1563, 0.7323], ["O", "4a", 0.3766, 0.4541, 0.3209], ["O", "4a", 0.4851, 0.3945, 0.6724]], "relaxed_in": "r²SCAN+U (U = 1 eV on V)", "starting_structure": "a calculated one from the Alexandria database"}, "ground_state": {"method": "r²SCAN+U", "program": "dft", "energy_above_hull_meV_per_atom": 34}, "notes_on_the_results": {"notes": ["By their coarse meshes of k-points, the list's energies can be several meV off.", "The lowest orders that were compared lie within 1 meV per magnetic atom of each other, so in this method the crystal would order only below about 10 K, if at all, unless other pairs of spins couple more strongly.", "Spins are opposed in all of the V–V pairs at 5.48 Å and in all at 5.82 Å. The spins form alternating (001) layers, 3.9 Å apart.", "No state is clearly lower than this one, of those found from ten collinear starts. The list's distances and energies, per V, are from rougher runs with fewer k-points, on the structure relaxed from parallel spins. With the full k-points, and relaxed only where that promised a gain, this state lies 0.7 meV per V below parallel spins. Relaxing this order promised next to no gain, so its structure is the one to which the parallel start relaxed. The list leaves out further states, from −0.3 up.", "The electrons with a U may settle in several states, and this is the lowest that a search found in this cell."]}}